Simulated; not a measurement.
{"formula": "CaUNbO6", "space_group": "P-31c", "property": "band gap", "method": {"name": "HSE06, without phonons or spin–orbit coupling", "program": "dft", "known_error": "We have no test on such magnets, and in our tests on four magnetic dioxides of actinides HSE06 missed the measured gap by 0.3 eV on average."}, "notes": ["HSE06's band edges were sought on its k-mesh, at points where the ground state's bands lie at or near their edges, and where its own levels pointed to a narrower gap. So a place that symmetry doesn't fix is usually taken from those bands, and is only rough.", "Spin–orbit coupling, which is left out, splits a partly filled f shell, and may change this gap markedly.", "Coordinates of k are in the reciprocal axes of the conventional cell.", "The remaining notes are on the crystal's structure and ground state.", "The ground state's moments on uranium are the spins alone, without the orbital moments that spin–orbit coupling brings. The real moments on uranium, and their order, may be quite different, or they may vanish.", "r²SCAN+U can choose the wrong magnetic order, or give one to a crystal that really has none."], "caution": "The crystal's structure or ground state is in some doubt; see the notes after the results.", "structure": {"cell": {"a": 5.57, "c": 9.591}, "sites": [["Ca", "2b", 0, 0, 0], ["U", "2c", "1/3", "2/3", 0.25], ["Nb", "2d", "2/3", "1/3", 0.25], ["O", "12i", 0.0206, 0.3729, 0.6394]], "relaxed_in": "r²SCAN+U (U = 1 eV on uranium)", "starting_structure": "a calculated one from the Alexandria database"}, "values": {"band_gap_eV": 3.36, "gap_type": "direct", "valence_top_at": "near k = (0.32, 0, 0)", "conduction_bottom_at": "near k = (0.32, 0, 0)", "least_direct_gap_eV": 3.36, "band_gap_with_spin_orbit_eV": null, "sizes_of_the_largest_moments_within_atomic_spheres_μB": {"U": 0.88}}, "ground_state": {"method": "r²SCAN+U", "program": "dft", "energy_above_hull_meV_per_atom": 63, "band_gap_eV": 2.13, "band_gap_with_spin_orbit_eV": 1.97, "magnetic_order": "ferromagnetic", "kind_of_order_is_decided_in_this_method": false}, "notes_on_the_results": {"notes": ["Both edges belong to the majority spin.", "The valence bands are as high at M, to within 0.01 eV.", "HSE06 with spin–orbit coupling isn't set up here for magnets. The change that the coupling makes in r²SCAN+U would leave a gap of 3.20 eV, but what it does to this partly filled shell there needn't hold in HSE06.", "The remaining notes are on the crystal's structure and ground state.", "The magnetic order is undecided, since the lowest states are too close to rank with confidence."]}, "run_times": {"this_property": ["HSE06 single point with band energies, 2 runs (18 atoms, 48 k-points, bands at 3 k-points, spin-polarised): 2.5 to 3.3 min each on 16 vCPUs (Intel Xeon).", "PBEsol+U single point, 2 runs (18 atoms, 12 k-points, spin-polarised): 14 to 15 s each on 4 vCPUs (Intel Xeon).", "PBEsol+U search for the lowest filling of the orbitals (18 atoms, 12 k-points, spin-polarised, light settings): 42 s on 4 vCPUs (Intel Xeon).", "Together these used 98 vCPU-minutes."]}}